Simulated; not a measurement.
{"formula": "Y2NiPtGa4", "space_group": "Amm2", "property": "electric field gradients and quadrupole couplings", "method": {"name": "r²SCAN", "program": "our DFT code", "known_error": "These runs use's own PAW data, which differ from the ground state's."}, "notes": ["The gradients are for atoms at rest. Vzz is the tensor's principal value of largest size. A coupling is the size of eQVzz/h, for the isotope's tabulated quadrupole moment Q (Stone, IAEA, INDC(NDS)-0833, 2021). A site's number counts its element's sites in the structure's order.", "Spin–orbit coupling is left out, which can move the gradients at and beside Pt. In our tests it moved some heavy elements' by next to nothing, and Bi's in Bi₂Se₃ by over half.", "At Y1, Y2, Ni, Ga1 and Ga2, a coarser mesh of k-points may change the gradient by up to a quarter, or by 0.04 × 10²¹ V/m² where it is small.", "We haven't compared a gradient at Pt with measurement, so the known error doesn't cover it."], "values": {"sites": {"Y1": {"Vzz_1e21_V_per_m2": 4.45, "asymmetry": 0.7}, "Y2": {"Vzz_1e21_V_per_m2": -6.39, "asymmetry": 0.76}, "Ni": {"Vzz_1e21_V_per_m2": 3.08, "asymmetry": 0.47, "isotope": "61Ni", "quadrupole_coupling_size_MHz": 12.1, "highest_NQR_line_MHz": 6.25}, "Pt": {"Vzz_1e21_V_per_m2": 12.9, "asymmetry": 0.21, "Vzz_axis": "along a"}, "Ga1": {"Vzz_1e21_V_per_m2": 5.52, "asymmetry": 0.08, "isotope": "69Ga", "quadrupole_coupling_size_MHz": 22.8, "highest_NQR_line_MHz": 11.4}, "Ga2": {"Vzz_1e21_V_per_m2": 5.49, "asymmetry": 0.06, "isotope": "69Ga", "quadrupole_coupling_size_MHz": 22.7, "highest_NQR_line_MHz": 11.4}}}, "structure": {"cell": {"a": 6.637, "b": 4.238, "c": 10.105}, "sites": [["Y", "2a", 0, 0, 0], ["Y", "2b", 0.5, 0, 0.1576], ["Ni", "2a", 0, 0, 0.2841], ["Pt", "2b", 0.5, 0, 0.8712], ["Ga", "4c", 0.1886, 0, 0.7134], ["Ga", "4c", 0.2953, 0, 0.4384]], "relaxed_in": "r²SCAN", "starting_structure": "a calculated one from the Open Quantum Materials Database"}, "ground_state": {"method": "r²SCAN", "program": "our DFT code", "energy_above_hull_meV_per_atom": 19, "magnetic_order": "none"}, "notes_on_the_results": {"notes": ["By Löwdin's projections in our DFT code, Pt's d orbitals hold 8.93 electrons, and dxy + dx²−y² − (dxz + dyz)/2 − dz² is +0.04, with z along the axis of Vzz. These counts move charge from anions to cations, so they compare only between sites with like neighbours, and to about 0.03 electron. A positive imbalance makes Vzz more positive, but uneven p orbitals, which aren't counted, often outweigh it.", "The gradient at Pt is what is left of large parts that cancel.", "The gradient at Ni is less sure than the known error says. In our repeats of gradients over 0.3 × 10²¹ V/m² that passed our other checks, our DFT code's and VASP's sizes differed by over a quarter at 17 of 48 sites of Ni, against 4% of the sites of most other elements."]}, "run_times": {"this_property": ["Our DFT code, r²SCAN single point with electric field gradients (8 atoms, 2,880 k-points): 2.8 min on 4 vCPUs (Intel Xeon).", "Our DFT code, r²SCAN single point with electric field gradients on a coarser k-mesh as a check (8 atoms, 1,350 k-points): 1.9 min on 4 vCPUs (Intel Xeon).", "Our DFT code, r²SCAN single point (8 atoms, 600 k-points): 56 s on 4 vCPUs (AMD EPYC).", "Together these used 23 vCPU-minutes."]}}